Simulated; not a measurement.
{"formula": "LaAuOTe", "space_group": "Cmme", "property": "electronic permittivity and Born charges", "method": {"name": "HSE06 perturbation theory, with the ions held, on the structure from r²SCAN", "program": "dft", "known_error": "In our tests of HSE06 on 19 crystals without moments, the electronic permittivity was typically 2% from the measured one, and at worst 35% too low."}, "notes": ["The indices and the reflectance, at normal incidence, hold well below the gap and above the vibrations, and the polarisability is by Clausius and Mossotti's relation. A single permittivity is a mean over directions, and the single index and the reflectance follow from the mean electronic permittivity. The principal indices are listed lowest first, and the birefringence is their spread.", "Tensors have x along a and y in the plane of a and b, and a Born tensor is that of the atom at its site's listed position, with a row for each direction of the field.", "The structure's stability wasn't tested in HSE06.", "The values leave out spin–orbit coupling.", "The remaining notes are on the crystal's structure and ground state.", "With spin–orbit coupling a gap in r²SCAN is usually too narrow, so it needn't be nearer the real one than the gap without."], "caution": "Some of these results are doubtful; see the notes after them.", "structure": {"cell": {"a": 5.969, "b": 6.017, "c": 10.331}, "sites": [["La", "4g", 0, 0.25, 0.3872], ["Au", "4e", 0.25, 0.25, 0], ["O", "4b", 0.25, 0, 0.5], ["Te", "4g", 0, 0.25, 0.7881]], "relaxed_in": "r²SCAN", "starting_structure": "a calculated one from the Open Quantum Materials Database"}, "values": {"electronic_permittivity": 7.86, "refractive_index": 2.8, "principal_refractive_indices": [2.683, 2.819, 2.902], "birefringence": 0.219, "reflectance_below_the_gap": 0.225, "electronic_polarisability_Å3_per_formula_unit": 15.4, "electronic_permittivity_tensor": [[8.42, 0, 0], [0, 7.95, 0], [0, 0, 7.2]], "born_charges_e": [{"site": "La", "mean": 4.78, "tensor": [[4.63, 0, 0], [0, 4.52, 0], [0, 0, 5.19]]}, {"site": "Au", "mean": 0.72, "tensor": [[0.73, 0, 0.76], [0, 0.76, 0], [0.32, 0, 0.69]]}, {"site": "O", "mean": -3.49, "tensor": [[-3.18, 0, 0], [0, -3.23, 0], [0, 0, -4.06]]}, {"site": "Te", "mean": -2.01, "tensor": [[-2.17, 0, 0], [0, -2.05, 0], [0, 0, -1.82]]}]}, "ground_state": {"method": "r²SCAN", "program": "dft", "energy_above_hull_meV_per_atom": 51, "magnetic_order": "none"}, "notes_on_the_results": {"notes": ["Those differ slightly, which adds to the error of any difference between the runs, and can by itself fail a check.", "The field's first k-mesh was too coarse, so HSE06's response is from a finer one.", "Where the gap without exact exchange is narrow or closed, as it is here, HSE06's electronic permittivity can be far off.", "The remaining notes are on the crystal's structure and ground state.", "Without spin–orbit coupling, a narrow gap in r²SCAN of a compound of Sb, Te, Hg or Tl can be too wide as well as too narrow."]}, "run_times": {"this_property": ["HSE06 single point (8 atoms, 48 k-points): 13 s on 16 vCPUs (Intel Xeon).", "HSE06 DFPT permittivity and Born charges with their ground state (8 atoms, 48 k-points): 9.2 min on 16 vCPUs (AMD EPYC).", "r²SCAN DFPT permittivity and Born charges with their ground state (8 atoms, 48 k-points): 3.7 min on 4 vCPUs (Intel Xeon).", "r²SCAN DFPT permittivity and Born charges with their ground state (8 atoms, 144 k-points, further k-points of its own for the field's response): 34 s on 16 vCPUs (AMD EPYC).", "HSE06 DFPT permittivity and Born charges with their ground state (8 atoms, 180 k-points, further k-points of its own for the field's response): 8.7 min on 32 vCPUs (Intel Xeon).", "Together these used 7.5 vCPU-hours."]}}